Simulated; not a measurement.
{"material": "amorphous Si₈₅Mg₉Al₆ oxide", "family": "silicate glasses and oxynitrides", "design": {"base": "Si", "second": "Mg", "second_percent": 9, "third": "Al", "third_percent": 6, "fourth": null, "fourth_percent": 0, "nitrogen": 0}, "nominal_atomic_percent": {"Al": 2.08, "Mg": 3.12, "O": 65.28, "Si": 29.51}, "method": "One cell of this glass, which learned potentials quenched from the melt and DFT then relaxed. One cell's values scatter about the glass's. Springs kept the hot anions from pairing. So fast a quench leaves more disorder than a real glass has, and the composition may really crystallise or unmix. VASP then calculated the cells in r²SCAN+rVV10 at one k-point, without spin. A cell counts as relaxed if no force is over 0.15 eV/Å. A learned potential proposes how the ions follow a strain or a field, and directions in which it slides are pinned. That can leave one cell's modulus a fifth too high. The moduli are Voigt's averages, an upper bound. Neighbours are counted within 1.32 times the cation's usual distance to its three nearest anions, and their means are over the cations. The mean bond length averages each kind of bond's median. The formation energy is from the elements' crystals and molecules, whose runs had their own cutoff and k-meshes, with no correction. The electrons' responses are plain r²SCAN's. The spectrum is of independent electrons on a finer mesh, with the empty bands raised by HSE06's shift. Tauc's line is fitted where α is 30,000 to 200,000 per cm, and no gap is given where it ends well below the cells' lowest transitions. The index is at 633 nm, from ε∞ in a finite field, with that spectrum's dispersion.", "check_against_measurements": {"summary": "Against measurements on dense films and bulk glasses of oxides and oxynitrides, this method's mean error, and its root-mean-square error in a change, were: density 1% low and 5% (45 cases); Young's modulus 18% low and 21% (29 cases); index 1% high and 3% (34 cases); dielectric constant κ 3% low and 37% (76 cases); Tauc gap 13% low and 23% (31 cases, and 1 with no value). Over amorphous materials of all sorts, they were 1% high and 2% for 50 bond lengths, and 1% high and 13% for 53 coordination numbers. No formation energy or thermal conductivity was compared.", "properties": {"density": {"bar": "met", "least_change_taken_as_resolved": "12%"}, "Young's modulus": {"bar": "missed, with an error in a change of 21% (23% among films), against a bar of 11% and 64% for predicting no change", "least_change_taken_as_resolved": "26%"}, "refractive index": {"bar": "missed, with an error in a change of 4.1% among films, against a bar of 3.5% and 19% for predicting no change", "least_change_taken_as_resolved": "7%"}, "dielectric constant κ": {"bar": "missed, with an error in a change of 37% (45% among films), against a bar of 15% and 90% for predicting no change", "least_change_taken_as_resolved": "57%"}, "Tauc gap": {"bar": "missed, with an error in a change of 23%, against a bar of 9% and 39% for predicting no change", "least_change_taken_as_resolved": "26%"}, "mean bond length": {"bar": "missed, with an error in a change of 2.7% among films, against a bar of 2% and 22% for predicting no change", "least_change_taken_as_resolved": "4%"}, "mean coordination number": {"bar": "missed, with an error in a change of 13% (15% among films), against a bar of 10% and 69% for predicting no change", "least_change_taken_as_resolved": "17%"}}}, "atoms_in_the_cell": {"Al": 2, "Mg": 3, "O": 64, "Si": 29}, "density_g_per_cm3": 2.292, "youngs_modulus_gpa": 73.768, "mean_coordination": 4.088, "mean_bond_length_angstrom": 1.68, "formation_energy_ev_per_atom": -2.964, "static_dielectric_constant": 4.453, "refractive_index": 1.485, "tauc_gap_ev": 7.066, "bulk_modulus_gpa": 48.13, "shear_modulus_gpa": 29.636, "electronic_dielectric_constant": 2.181, "hse06_gap_between_levels_at_gamma_ev": 6.18, "failures": [], "structure_from_the_learned_potential": {"cubic_cell_side_angstrom": 11.252, "positions_angstrom": {"Al": [[3.322, 0.295, 7.369], [6.047, 1.063, 9.305]], "Mg": [[3.214, 2.644, 8.789], [7.478, 3.569, 9.789], [10.579, 5.82, 1.234]], "O": [[5.359, 10.122, 4.313], [1.874, 1.165, 8.088], [6.969, 8.004, 4.587], [9.223, 2.739, 10.834], [6.647, 5.506, 3.292], [5.135, 1.223, 3.33], [4.656, 8.184, 5.858], [10.244, 3.261, 4.169], [0.556, 9.668, 0.954], [10.259, 9.271, 10.087], [10.623, 6.921, 8.711], [0.798, 1.848, 5.309], [6.807, 4.898, 5.905], [5.094, 3.672, 4.266], [4.569, 1.158, 8.33], [9.269, 7.06, 11.023], [2.702, 5.616, 5.74], [2.105, 8.129, 5.5], [7.505, 0.16, 3.847], [0.368, 6.229, 4.8], [0.427, 2.414, 9.757], [3.081, 7.349, 7.85], [6.005, 10.54, 1.753], [9.806, 0.636, 4.878], [5.979, 2.335, 10.545], [8.239, 7.275, 2.06], [4.314, 6.545, 10.036], [7.739, 0.743, 0.607], [0.64, 7.382, 10.946], [7.72, 1.838, 8.738], [4.715, 7.943, 3.171], [0.108, 7.272, 2.18], [10.073, 4.37, 9.103], [2.591, 8.158, 1.45], [7.875, 0.887, 6.522], [2.59, 6.441, 3.368], [7.49, 4.965, 8.501], [6.562, 7.098, 0.043], [2.873, 2.57, 3.793], [4.339, 6.21, 1.345], [11.232, 4.366, 0.279], [5.8, 4.632, 11.162], [8.17, 9.828, 5.915], [3.181, 9.854, 7.349], [9.876, 5.534, 6.65], [3.38, 4.784, 8.224], [8.988, 4.735, 2.161], [10.211, 0.77, 8.303], [4.609, 3.077, 1.678], [9.675, 7.941, 5.471], [9.004, 5.886, 4.291], [0.898, 4.949, 7.637], [7.876, 9.324, 0.392], [5.425, 6.273, 7.639], [10.242, 0.366, 0.31], [7.674, 7.242, 6.968], [3.494, 3.201, 10.555], [9.322, 2.112, 2.094], [6.18, 10.812, 10.209], [0.84, 11.035, 9.901], [2.617, 3.178, 6.504], [9.757, 2.588, 6.67], [7.664, 3.244, 3.919], [3.256, 0.825, 5.72]], "Si": [[0.989, 8.11, 1.17], [8.332, 0.029, 5.231], [3.25, 8.446, 6.648], [11.086, 10.386, 10.967], [10.66, 3.51, 10.365], [9.054, 3.324, 3.09], [6.926, 5.795, 7.291], [10.661, 5.434, 8.045], [7.951, 7.734, 0.523], [10.124, 6.405, 5.315], [3.558, 7.208, 2.335], [10.529, 7.68, 10.117], [5.419, 8.529, 4.491], [2.329, 4.687, 6.966], [1.913, 6.674, 4.804], [8.097, 8.235, 5.764], [2.395, 2.073, 5.278], [8.888, 1.541, 7.622], [10.473, 2.081, 5.276], [9.141, 1.468, 0.642], [8.141, 5.965, 2.955], [4.853, 3.244, 0.072], [6.888, 10.638, 0.38], [4.399, 2.64, 3.216], [6.539, 4.325, 4.437], [0.49, 1.018, 8.918], [4.089, 6.266, 8.478], [6.004, 11.151, 3.265], [5.251, 6.151, 0.029]]}}, "structure_relaxed_by_dft": {"cubic_cell_side_angstrom": 11.25, "positions_angstrom": {"Al": [[3.324, 0.299, 7.37], [6.051, 1.069, 9.303]], "Mg": [[3.216, 2.649, 8.786], [7.471, 3.575, 9.796], [10.592, 5.815, 1.255]], "O": [[5.356, 10.115, 4.315], [1.88, 1.169, 8.085], [6.972, 7.999, 4.59], [9.216, 2.735, 10.83], [6.642, 5.501, 3.287], [5.128, 1.22, 3.315], [4.654, 8.175, 5.863], [10.25, 3.275, 4.167], [0.554, 9.669, 0.954], [10.269, 9.262, 10.076], [10.642, 6.904, 8.709], [0.798, 1.856, 5.319], [6.811, 4.908, 5.901], [5.095, 3.659, 4.279], [4.573, 1.165, 8.325], [9.263, 7.057, 11.011], [2.708, 5.609, 5.739], [2.101, 8.119, 5.499], [7.5, 0.165, 3.841], [0.368, 6.218, 4.804], [0.424, 2.41, 9.761], [3.074, 7.346, 7.848], [6.001, 10.524, 1.752], [9.802, 0.651, 4.874], [5.974, 2.333, 10.545], [8.228, 7.28, 2.051], [4.313, 6.534, 10.031], [7.731, 0.747, 0.623], [0.637, 7.373, 10.964], [7.714, 1.841, 8.739], [4.719, 7.932, 3.177], [0.098, 7.283, 2.201], [10.067, 4.354, 9.092], [2.59, 8.158, 1.463], [7.868, 0.903, 6.515], [2.597, 6.426, 3.369], [7.489, 4.963, 8.504], [6.561, 7.101, 0.027], [2.868, 2.57, 3.789], [4.344, 6.212, 1.341], [11.225, 4.377, 0.271], [5.808, 4.629, 11.158], [8.174, 9.835, 5.912], [3.171, 9.855, 7.344], [9.861, 5.53, 6.646], [3.372, 4.78, 8.226], [8.984, 4.739, 2.156], [10.211, 0.775, 8.297], [4.616, 3.09, 1.683], [9.677, 7.941, 5.482], [9.005, 5.897, 4.279], [0.892, 4.925, 7.62], [7.881, 9.329, 0.383], [5.417, 6.258, 7.633], [10.233, 0.363, 0.299], [7.664, 7.251, 6.978], [3.491, 3.215, 10.55], [9.329, 2.113, 2.096], [6.178, 10.817, 10.205], [0.849, 11.035, 9.898], [2.634, 3.167, 6.503], [9.754, 2.6, 6.671], [7.666, 3.243, 3.92], [3.258, 0.816, 5.717]], "Si": [[0.985, 8.113, 1.186], [8.327, 0.039, 5.225], [3.245, 8.445, 6.646], [11.086, 10.384, 10.959], [10.652, 3.509, 10.363], [9.056, 3.329, 3.087], [6.926, 5.796, 7.292], [10.655, 5.419, 8.035], [7.95, 7.738, 0.513], [10.12, 6.403, 5.313], [3.562, 7.202, 2.337], [10.534, 7.669, 10.113], [5.421, 8.522, 4.496], [2.33, 4.675, 6.961], [1.913, 6.663, 4.801], [8.097, 8.24, 5.772], [2.398, 2.066, 5.275], [8.884, 1.547, 7.621], [10.471, 2.093, 5.277], [9.136, 1.466, 0.644], [8.134, 5.971, 2.95], [4.85, 3.245, 0.076], [6.885, 10.637, 0.381], [4.396, 2.64, 3.216], [6.538, 4.324, 4.439], [0.493, 1.02, 8.915], [4.082, 6.26, 8.474], [5.997, 11.144, 3.262], [5.255, 6.149, 0.024]]}}, "run_times": ["melt and quench on the learned potential PET-MAD-S 1.6 (with VASP's single points, to correct its pressure), 6 runs (98 to 101 atoms): 2,802 to 8,162 s each on 4 vCPUs (AMD EPYC, Intel Xeon).", "r²SCAN+rVV10 relaxation in VASP, 6 runs (98 to 101 atoms): 213 to 721 s each on 16 vCPUs (AMD EPYC, Intel Xeon).", "r²SCAN response to a field in VASP, 4 runs (98 to 101 atoms): 830 to 1,551 s each on 16 vCPUs (AMD EPYC, Intel Xeon).", "r²SCAN response to a field in VASP (again, by damped steps, as the Born charges had missed their sum rule), 3 runs (98 to 101 atoms): 1,758 to 3,102 s each on 16 vCPUs (AMD EPYC).", "r²SCAN+rVV10 force constants in VASP, 4 runs (98 to 101 atoms): 438 to 857 s each on 16 vCPUs (AMD EPYC, Intel Xeon).", "r²SCAN+rVV10 elastic constants in VASP, 6 runs (98 to 101 atoms): 846 to 1,231 s each on 16 vCPUs (AMD EPYC).", "HSE06 levels in VASP, 4 runs (98 to 101 atoms): 142 to 183 s each on 16 vCPUs (AMD EPYC, Intel Xeon).", "r²SCAN optical spectrum in VASP, 4 runs (98 to 101 atoms): 444 to 1,250 s each on 16 vCPUs (AMD EPYC)."]}